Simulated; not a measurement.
{"material": "amorphous Ge₄₁Sb₂₇S₂₅Te₇", "family": "selector and phase-change alloys", "design": {"base": "Ge", "second": "Te", "second_percent": 7, "third": "S", "third_percent": 25, "fourth": "Sb", "fourth_percent": 27}, "nominal_atomic_percent": {"Ge": 41.0, "S": 25.0, "Sb": 27.0, "Te": 7.0}, "method": "One cell of this glass, which learned potentials quenched from the melt and DFT then relaxed. One cell's values scatter about the glass's. The melts were cooled under a load, which was chosen to bring six trial glasses near their measured densities. So fast a quench leaves more disorder than a real glass has, and the composition may really crystallise or unmix. The cells were relaxed in r²SCAN+rVV10 at one k-point, without spin, first by VASP and then more tightly by our DFT code, which moved this cell's atoms by up to 0.04 Å. The density, the neighbours, the spectrum and HSE06's levels are our DFT code's, of the cells as it left them. The moduli, the formation energy and any dielectric constant are VASP's, of the cells as VASP had left them. A cell counts as relaxed if no force is over 0.15 eV/Å. A learned potential proposes how the ions follow a strain or a field, and directions in which it slides are pinned. That can leave one cell's modulus a fifth too high. The moduli are Voigt's averages, an upper bound. Neighbours are counted within 0.4 Å of the sum of their covalent radii but not across four-membered rings, and their means are over the atoms. The mean bond length averages each kind of bond's median. The formation energy is from the elements' crystals and molecules, whose runs had their own cutoff and k-meshes, with no correction. The electrons' responses are plain r²SCAN's. The spectrum is our DFT code's, of independent electrons on a 2×2×2 mesh, with the empty bands raised by HSE06's shift. Tauc's line is fitted where α is 100,000 to 400,000 per cm. The index is at 1550 nm, from that spectrum alone. The index leaves out the defects' absorption, below the Tauc gap or under 0.25 eV in r²SCAN. A nearly gapless cell's index can be a fifth from the others'. In plain r²SCAN this cell's gap is 0.35 eV at Γ, but 0.06 eV on the spectrum's mesh, so a gap at Γ overstates its band gap.", "check_against_measurements": {"summary": "Against measurements on chalcogenide films and glasses, this method's mean error, and its root-mean-square error in a change, were: density 3% low and 4% (32 cases, and 1 with no value); Young's modulus 14% low and 20% (32 cases); index 7% high and 11% (18 cases); dielectric constant κ 4% high and 24% (8 cases, and 2 with no value); Tauc gap 22% low and 29% (27 cases). Over amorphous materials of all sorts, they were 1% high and 2% for 50 bond lengths, and 1% high and 13% for 53 coordination numbers. Between like materials the Tauc gap did no better than predicting no change. There were too few cases to judge dielectric constant κ. No formation energy or thermal conductivity was compared. The check didn't have our DFT code's relaxation, spectra and levels, so the errors with those are untested.", "properties": {"density": {"bar": "met", "least_change_taken_as_resolved": "10%"}, "Young's modulus": {"bar": "missed, with an error in a change of 20%, against a bar of 13% and 44% for predicting no change", "least_change_taken_as_resolved": "22%"}, "refractive index": {"bar": "missed, with an error in a change of 11%, against a bar of 3.5% and 22% for predicting no change", "least_change_taken_as_resolved": "13%"}, "mean bond length": {"bar": "missed, with an error in a change of 2.7% among films, against a bar of 2% and 22% for predicting no change", "least_change_taken_as_resolved": "4%"}, "mean coordination number": {"bar": "missed, with an error in a change of 13% (15% among films), against a bar of 10% and 69% for predicting no change", "least_change_taken_as_resolved": "17%"}}, "failed": {"Tauc gap, between like materials": "an error in a change of 29%, against a bar of 9% and 24% for predicting no change"}}, "atoms_in_the_cell": {"Ge": 40, "S": 24, "Sb": 26, "Te": 7}, "density_g_per_cm3": 5.015, "youngs_modulus_gpa": null, "mean_coordination": 3.134, "mean_bond_length_angstrom": 2.562, "formation_energy_ev_per_atom": -0.009, "refractive_index": 4.764, "tauc_gap_ev": 0.285, "bulk_modulus_gpa": null, "shear_modulus_gpa": null, "hse06_gap_between_levels_at_gamma_ev": 0.485, "failures": ["It gave no response to a field. As VASP had left it, its gap in r²SCAN is under 0.25 eV, which is too narrow for a finite field."], "structure_from_the_learned_potential": {"cubic_cell_side_angstrom": 13.753, "positions_angstrom": {"Ge": [[3.906, 11.816, 2.966], [2.216, 4.171, 12.861], [13.41, 5.428, 1.094], [4.82, 11.575, 0.601], [4.88, 1.459, 0.091], [5.915, 12.011, 4.496], [0.066, 8.789, 2.707], [9.579, 1.751, 2.618], [13.65, 10.902, 0.682], [1.316, 12.013, 2.574], [5.615, 3.472, 10.762], [6.311, 3.297, 13.154], [8.944, 6.592, 11.102], [11.558, 3.831, 10.079], [9.528, 0.523, 13.15], [1.882, 13.462, 13.126], [7.868, 3.041, 9.829], [2.989, 1.81, 12.31], [8.895, 12.924, 6.277], [8.324, 6.225, 1.586], [8.75, 10.543, 9.209], [6.445, 13.719, 6.345], [5.667, 8.705, 3.324], [0.493, 8.87, 12.912], [11.199, 2.311, 5.916], [5.301, 5.892, 10.213], [11.292, 11.341, 3.64], [12.789, 6.834, 12.825], [6.673, 5.702, 5.087], [8.995, 7.665, 8.808], [7.92, 12.523, 0.089], [12.073, 12.19, 8.173], [9.484, 4.19, 11.3], [10.603, 3.965, 7.773], [2.461, 1.664, 7.293], [7.577, 12.606, 2.652], [6.658, 6.768, 12.138], [13.221, 5.569, 10.687], [8.719, 2.86, 13.227], [10.135, 0.392, 10.814]], "S": [[5.84, 13.277, 13.008], [9.3, 2.554, 4.735], [1.49, 4.522, 10.553], [1.607, 0.443, 1.649], [9.559, 12.827, 4.03], [0.26, 3.49, 0.121], [9.496, 3.749, 1.393], [7.976, 10.667, 12.532], [8.169, 0.8, 9.77], [7.235, 8.725, 1.713], [2.85, 11.423, 13.261], [6.688, 9.875, 4.954], [8.486, 6.244, 3.913], [9.491, 10.823, 6.997], [8.305, 3.76, 7.731], [10.679, 12.065, 10.153], [4.894, 6.823, 4.194], [7.378, 1.099, 2.345], [3.753, 9.521, 2.596], [13.57, 12.685, 12.847], [0.603, 9.734, 10.819], [4.135, 1.762, 10.337], [3.136, 13.429, 6.216], [10.731, 0.297, 7.108]], "Sb": [[12.972, 2.313, 3.84], [5.831, 3.151, 4.82], [5.799, 5.513, 0.707], [0.223, 6.241, 4.847], [2.842, 9.339, 6.209], [10.679, 8.307, 12.237], [6.031, 9.296, 13.234], [2.258, 6.767, 7.378], [5.46, 9.249, 7.486], [10.553, 9.023, 4.656], [10.804, 6.491, 7.032], [13.371, 9.002, 5.38], [6.328, 11.915, 8.356], [12.489, 1.624, 11.105], [1.726, 6.655, 2.264], [13.223, 7.066, 8.474], [3.939, 1.009, 2.543], [2.032, 11.748, 7.69], [3.896, 12.115, 9.866], [11.011, 11.288, 1.043], [11.856, 5.022, 3.252], [2.805, 6.931, 10.304], [12.136, 9.321, 9.822], [3.591, 3.853, 3.03], [11.544, 0.462, 1.08], [6.716, 6.554, 7.82]], "Te": [[0.072, 0.295, 9.059], [4.593, 9.389, 10.296], [2.781, 7.684, 13.353], [11.271, 8.091, 2.033], [1.613, 3.188, 5.138], [13.421, 12.553, 4.624], [4.532, 3.487, 7.242]]}}, "structure_relaxed_by_dft": {"cubic_cell_side_angstrom": 13.681, "positions_angstrom": {"Ge": [[3.912, 11.806, 2.904], [2.275, 4.343, 12.676], [13.405, 5.424, 1.206], [4.733, 11.616, 0.487], [4.839, 1.444, 0.079], [5.879, 12.007, 4.519], [13.606, 8.749, 2.677], [9.677, 1.721, 2.655], [13.636, 10.547, 0.972], [1.329, 11.981, 2.577], [5.53, 3.407, 10.764], [6.324, 3.253, 13.165], [8.609, 6.614, 11.132], [11.349, 3.93, 10.033], [9.601, 0.517, 13.113], [1.782, 13.419, 13.016], [7.751, 3.041, 9.789], [2.912, 1.848, 12.244], [8.912, 12.869, 6.253], [8.326, 6.01, 1.591], [8.868, 10.445, 9.169], [6.491, 13.68, 6.392], [5.754, 8.74, 3.242], [0.345, 8.849, 12.787], [11.114, 2.42, 5.924], [5.07, 5.805, 10.199], [11.229, 11.251, 3.625], [12.607, 6.769, 12.826], [6.622, 5.656, 4.98], [8.554, 7.608, 8.824], [7.945, 12.433, 0.123], [12.152, 12.386, 8.12], [9.298, 4.256, 11.254], [10.437, 4.07, 7.742], [2.556, 1.262, 7.081], [7.548, 12.613, 2.666], [6.313, 6.718, 12.204], [12.986, 5.647, 10.608], [8.76, 2.873, 13.213], [10.118, 0.496, 10.766]], "S": [[5.861, 13.27, 12.856], [9.198, 2.528, 4.753], [1.307, 4.496, 10.441], [1.599, 0.459, 1.622], [9.555, 12.813, 3.998], [0.448, 3.562, 0.181], [9.605, 3.795, 1.426], [7.888, 10.612, 12.429], [8.072, 0.815, 9.841], [7.306, 8.764, 1.651], [2.747, 11.327, 13.059], [6.811, 9.915, 4.849], [8.465, 6.285, 3.911], [9.609, 10.811, 6.977], [8.179, 3.654, 7.664], [10.768, 12.164, 10.086], [4.919, 6.865, 4.073], [7.431, 1.152, 2.215], [3.801, 9.502, 2.536], [13.336, 12.893, 12.661], [0.235, 9.901, 10.788], [4.067, 1.729, 10.255], [3.227, 12.872, 6.17], [10.668, 0.404, 7.124]], "Sb": [[12.915, 2.195, 3.913], [5.797, 3.127, 4.505], [5.709, 5.336, 0.948], [0.421, 6.135, 5.125], [2.928, 9.2, 6.195], [10.437, 8.194, 12.319], [5.94, 9.273, 13.246], [3.089, 6.392, 6.966], [5.565, 9.24, 7.352], [10.495, 8.9, 4.732], [10.502, 6.643, 7.22], [13.347, 8.956, 5.332], [6.421, 11.832, 8.336], [12.417, 1.791, 11.077], [1.71, 6.756, 2.395], [13.081, 7.155, 8.395], [3.949, 1.068, 2.556], [2.063, 11.425, 7.828], [4.041, 11.959, 9.903], [11.063, 11.29, 1.001], [12.021, 4.993, 3.5], [2.573, 6.799, 9.826], [11.717, 9.177, 9.883], [3.538, 3.902, 2.809], [11.837, 0.398, 0.879], [6.334, 6.401, 7.716]], "Te": [[0.08, 0.817, 8.848], [4.596, 9.188, 10.14], [2.587, 7.538, 13.082], [11.09, 7.951, 2.133], [1.696, 2.898, 5.119], [13.414, 12.412, 4.661], [4.674, 2.989, 7.101]]}}, "structure_as_vasp_had_left_it": {"cubic_cell_side_angstrom": 13.691, "positions_angstrom": {"Ge": [[3.91, 11.816, 2.907], [2.28, 4.349, 12.695], [13.411, 5.429, 1.207], [4.734, 11.621, 0.487], [4.842, 1.442, 0.081], [5.872, 12.019, 4.532], [13.614, 8.763, 2.674], [9.686, 1.726, 2.654], [13.643, 10.562, 0.961], [1.325, 11.991, 2.578], [5.533, 3.407, 10.771], [6.329, 3.255, 13.177], [8.618, 6.623, 11.139], [11.363, 3.925, 10.038], [9.608, 0.518, 13.123], [1.781, 13.428, 13.024], [7.756, 3.043, 9.796], [2.912, 1.85, 12.254], [8.917, 12.882, 6.262], [8.327, 6.028, 1.594], [8.877, 10.46, 9.179], [6.495, 0.012, 6.404], [5.761, 8.747, 3.247], [0.35, 8.854, 12.793], [11.117, 2.422, 5.923], [5.072, 5.808, 10.204], [11.229, 11.255, 3.627], [12.616, 6.772, 12.831], [6.625, 5.653, 4.985], [8.559, 7.621, 8.829], [7.955, 12.437, 0.127], [12.168, 12.392, 8.116], [9.309, 4.262, 11.261], [10.447, 4.073, 7.744], [2.556, 1.238, 7.075], [7.547, 12.622, 2.673], [6.317, 6.72, 12.214], [12.996, 5.649, 10.612], [8.769, 2.879, 13.223], [10.134, 0.497, 10.774]], "S": [[5.867, 13.275, 12.863], [9.194, 2.532, 4.754], [1.313, 4.5, 10.454], [1.597, 0.462, 1.623], [9.561, 12.828, 4.001], [0.447, 3.561, 0.185], [9.617, 3.804, 1.43], [7.896, 10.617, 12.434], [8.085, 0.814, 9.844], [7.315, 8.771, 1.651], [2.745, 11.332, 13.061], [6.816, 9.925, 4.858], [8.47, 6.297, 3.918], [9.628, 10.824, 6.985], [8.182, 3.662, 7.667], [10.788, 12.169, 10.091], [4.921, 6.87, 4.08], [7.438, 1.156, 2.208], [3.802, 9.508, 2.538], [13.338, 12.896, 12.675], [0.244, 9.91, 10.791], [4.065, 1.729, 10.259], [3.215, 12.846, 6.156], [10.672, 0.415, 7.138]], "Sb": [[12.922, 2.192, 3.911], [5.803, 3.119, 4.492], [5.706, 5.34, 0.958], [0.425, 6.143, 5.138], [2.926, 9.197, 6.194], [10.448, 8.209, 12.328], [5.943, 9.28, 13.25], [3.089, 6.387, 6.969], [5.57, 9.244, 7.358], [10.493, 8.901, 4.743], [10.512, 6.652, 7.224], [13.357, 8.976, 5.337], [6.425, 11.844, 8.344], [12.442, 1.787, 11.095], [1.712, 6.762, 2.393], [13.104, 7.159, 8.393], [3.948, 1.071, 2.566], [2.052, 11.417, 7.838], [4.038, 11.974, 9.914], [11.061, 11.296, 0.995], [12.027, 4.998, 3.505], [2.568, 6.803, 9.836], [11.733, 9.186, 9.884], [3.532, 3.913, 2.804], [11.848, 0.399, 0.886], [6.339, 6.399, 7.722]], "Te": [[0.098, 0.818, 8.855], [4.598, 9.196, 10.152], [2.597, 7.542, 13.093], [11.09, 7.959, 2.135], [1.698, 2.903, 5.127], [13.417, 12.419, 4.667], [4.684, 2.969, 7.099]]}}, "notes_on_the_results": {"why_null": "Values of youngs_modulus_gpa, bulk_modulus_gpa and shear_modulus_gpa that aren't known to be sound are left out."}, "run_times": ["melt and quench on a learned NEP in LAMMPS, and an anneal on PET-MAD-S 1.6, 6 runs (97 to 103 atoms): 931 to 1,411 s each on 4 vCPUs (AMD EPYC).", "r²SCAN+rVV10 relaxation in our DFT code, 6 runs (97 to 103 atoms): 60 to 80 s each on 8 vCPUs (AMD EPYC).", "r²SCAN optical spectrum and HSE06 levels in our DFT code, 6 runs (97 to 103 atoms): 86 to 278 s each on 16 vCPUs (AMD EPYC, Intel Xeon)."]}